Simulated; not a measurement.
{"formula": "Ba2Ag5Ga4", "space_group": "C2/m", "property": "orbital make-up of the electronic states", "method": {"name": "r²SCAN, with Löwdin's projections of the states", "program": "our DFT code", "known_error": "In our tests on 61 crystals, our DFT code and VASP agreed within 0.05 eV on a centre and 1 point on a share nine times in ten, but another choice of orbitals often changes a share by 10 to 60% of itself, and typically moves a centre by 0.1 eV, or by 0.3 for an early metal's d and 0.7 for a metal's p."}, "notes": ["Our DFT code projects the states on free atoms' orbitals, made orthogonal by Löwdin's method, and our own script averages over energy, so counts and shares are approximate.", "A shell's centre is the mean energy of the middle 80% of its filled states, over all its element's atoms, and its marks are the means around their 10% and 90% points. Its count includes its share of the bonds, so a formally empty shell has one too.", "Energies are from the Fermi level, and states are counted down to −12 eV, or −17 for Ba 5p, Ga 4s and Ga 4p. A shell may have gaps between its marks, so its centre is a mean and needn't be a level. Weight in a distant band can pull a mark far out, and the centre too.", "Densities of states are of both spins, and are converged to about 5%, except beside narrow peaks and in dips. Those at the Fermi level are averaged over about 0.1 eV, so beside a steep edge they take in its tail.", "The rest of the states lies in shells that aren't named, such as most elements' outer s, or in no orbital, as between the atoms. Most metals' empty p shells aren't projected on, so their neighbours' counts and shares take in part of that weight.", "The empty d shell of Ba is projected on for the shares, and not for the counts.", "The d shell of Ba is wide enough to take in part of the neighbours' states, so its weight at the Fermi level can be too high.", "These states are calculated without spin–orbit coupling, which would split Ba 5p."], "structure": {"cell": {"a": 13.287, "b": 5.955, "c": 8.472, "beta": 127.86}, "sites": [["Ba", "4i", 0.276, 0, 0.8403], ["Ag", "2a", 0, 0, 0], ["Ag", "8j", 0.0459, 0.2455, 0.3313], ["Ga", "4i", 0.2268, 0, 0.3846], ["Ga", "4i", 0.3866, 0, 0.3255]], "relaxed_in": "r²SCAN", "starting_structure": "a calculated one from the Alexandria database"}, "values": {"filled_shells": {"Ba 5p": {"electrons_per_atom": 6.0, "centre_eV": -14.1, "lower_mark_eV": -14.3, "upper_mark_eV": -13.8}, "Ag 4d": {"electrons_per_atom": 9.8, "centre_eV": -5.1, "lower_mark_eV": -6.0, "upper_mark_eV": -4.2}, "Ga 4s": {"electrons_per_atom": 1.3, "centre_eV": -6.65, "lower_mark_eV": -9.3, "upper_mark_eV": -2.2}, "Ga 4p": {"electrons_per_atom": 2.7, "centre_eV": -2.94, "lower_mark_eV": -7.5, "upper_mark_eV": -0.6}}, "states_at_the_fermi_level_per_eV_per_atom": 0.46, "mean_states_per_eV_per_atom_in_ranges_from_the_fermi_level": {"−1.5 to 0 eV": 0.36, "−0.3 to 0 eV": 0.4, "0 to 0.3 eV": 0.48, "0 to 1.5 eV": 0.5}, "shares_at_the_fermi_level_percent": {"Ga 4p": 39, "Ba 5d": 28, "Ag 4d": 5, "Ga 4s": 5, "the rest": 23}, "states_at_the_fermi_level_per_eV_per_atom_of_its_element": {"Ba 5d": 0.7, "Ag 4d": 0.053, "Ga 4s": 0.059, "Ga 4p": 0.48}}, "ground_state": {"method": "r²SCAN", "program": "our DFT code", "energy_above_hull_meV_per_atom": 111, "magnetic_order": "none"}, "notes_on_the_results": {"notes": ["Within 1.5 eV of the Fermi level the density of states, per eV and atom and averaged over about 0.1 eV, is highest (0.62) at +0.95 eV. Within 1.5 eV of the Fermi level it is lowest (0.27) at −0.45 eV."]}, "run_times": {"this_property": ["Our DFT code, r²SCAN single point with density of states, 2 runs (11 atoms, 7×7×7 k-mesh, 14×14×14 k-mesh for the density of states): 2.1 to 3.0 min each on 16 vCPUs (Intel Xeon).", "Of these, the runs added for the analysis of the shells (methods run: r²SCAN) used 34 vCPU-minutes.", "Of these, the runs added for the analysis of the Fermi level (methods run: r²SCAN) used 48 vCPU-minutes.", "A calculation may also rest on runs that weren't added for it."]}}